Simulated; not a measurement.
{"title": "The residual resistivity of CuAl2 (θ phase) with Ta on sites of Al, 2.9 for each 100 of all its sites, which is 4% of its Al sites", "composition, at.%": {"Cu": 33.3, "Al": 63.8, "Ta": 2.9}, "the perfect crystal": "CuAl2 (θ phase), I4/mcm (140)", "series": ["The residual resistivity of CuAl2 (θ phase) with Ta on sites of Al", "The residual resistivity of CuAl2 (θ phase) with defects, about 3 for each 100 of all the crystal's sites", "The residual resistivity of aluminides with Ta on sites of Al, about 3 for each 100 of all the crystal's sites"], "method": "The Kubo–Greenwood formula, summed by our own script on the levels and velocities of plane-wave PAW DFT in VASP 6.6.1, in r²SCAN, PBEsol and LDA, all on structures that PBEsol relaxed at 400 eV on 2×2×2 k-points. Each method has one self-consistent run on each cell, on 8 other inequivalent k-points, at 400 eV, with a Gaussian smearing of 0.1 eV and the PBE PAW datasets Al, Cu and Ta. The runs have no spin, and no moments were tried. A periodic cell conducts perfectly by itself, so each one's conductivity, as a mean over directions, was summed with an added scattering rate η of 0.1 to 0.5 eV (a Lorentzian's half width), and fitted to 1/(ρ + aη) + cη. The result is the cells' mean ρ, and the extrapolation is our own. The atoms are at rest, so it leaves out phonons, as well as grain boundaries, surfaces, spin–orbit coupling and localisation beyond the cell.", "structures found by": "Three supercells of different shapes each had 70 Cu and 140 Al sites. In each, 6 random Al atoms were replaced by Ta. Each cell was shaken and relaxed on the learned potential PET-MAD, and PBEsol then relaxed its atoms and its cell. The disorder is frozen in, and wasn't annealed. We didn't calculate whether the crystal would hold so much, or would hold it in this form, so a real film may instead have other defects, clusters or a second phase.", "our tests": "We compared about 680 of our results with about 3 defects for each 100 sites, in PBEsol, with the dilute limit by another method and program, which they needn't match exactly. In hosts with ample carriers, about 530 defects with no spin gave a median of 0.99 times that limit, with four fifths between 0.78 and 1.22 times, and all between 0.3 and 2.5. Another 70 weak scatterers, whose limit is under 5 µΩ·cm, gave 0.8 to 2.3 times, and 34 that were run with spin 0.2 to 1.9. In semimetals and other hosts with few carriers, 46 gave 0.1 to 3.3 times. That leaves out the cases that we call unresolved and ten whose guests lay in another place, and no larger amount was compared. The functionals share these errors, so their spread is no bound on them.", "lab check": "This method narrowly passed its lab check on crystals. r²SCAN (or PBEsol, for three with moments) was off by a factor of 1.32 on average, where our limit for passing is 1.35, against the measured residual resistivities of 21 crystals with 2 to 26% of vacancies or solutes. It gave 0.6 to 1.3 times the measured value, but 3.5 times for one nitride whose perfect crystal is unstable. It put in the right order all ten pairs that differ only in amount, and whose measured values differ by over 20%. None had interstitials or exchanged atoms, and none was of NiAl, TiN, Ru, Mo, Rh or Ir.", "results": {"r²SCAN": {"the residual resistivity, in µΩ·cm": 40.3, "the same from each cell alone, µΩ·cm": [42.4, 36.5, 42.0], "the same from η of 0.2 to 0.6 eV, µΩ·cm": 41.4, "the same for the perfect crystal, which should give zero, µΩ·cm": 0.8, "states at the Fermi level, per eV and atom": 0.32, "the perfect crystal's states there": 0.29}, "PBEsol": {"the residual resistivity, in µΩ·cm": 39.3, "the same from each cell alone, µΩ·cm": [40.8, 35.8, 41.2], "the same from η of 0.2 to 0.6 eV, µΩ·cm": 40.2, "the same for the perfect crystal, which should give zero, µΩ·cm": 0.7, "states at the Fermi level, per eV and atom": 0.34, "the perfect crystal's states there": 0.31}, "LDA": {"the residual resistivity, in µΩ·cm": 39.1, "the same from each cell alone, µΩ·cm": [40.5, 35.7, 41.0], "the same from η of 0.2 to 0.6 eV, µΩ·cm": 40.0, "the same for the perfect crystal, which should give zero, µΩ·cm": 0.7, "states at the Fermi level, per eV and atom": 0.34, "the perfect crystal's states there": 0.31}}, "the methods' range, as % of their mean": 3, "the resistivity over the number of defects for each 100 of all the sites, µΩ·cm": {"r²SCAN": 14, "PBEsol": 14, "LDA": 14}, "each element's rough share of the states at the Fermi level within the atoms' spheres, in r²SCAN, %": {"Cu": 46, "Al": 35, "Ta": 19}, "the relaxed cells, in PBEsol": {"density, g/cm³": 5.0, "the perfect crystal's density, g/cm³": 4.49, "swelling over the perfect crystal with as many sites, % by volume (unsure by 0.5 points or more)": -0.1, "the largest principal strain of any cell against the perfect crystal, at equal volumes, % (unsure by up to 2 points)": 0.6, "rms move of the atoms from their sites, Å": 0.1, "shortest and typical distance from an atom of the first element to the nearest of the second, Å": {"Ta–Ta": [3.32, 5.1], "Ta–Cu": [2.63, 2.67], "Ta–Al": [2.63, 2.68], "Cu–Cu": [2.35, 2.4], "Cu–Al": [2.43, 2.52], "Al–Al": [2.61, 2.7]}}, "the first cell": {"vectors, Å": [[-11.986, -5.981, 4.772], [-6.039, 12.032, -4.801], [-3.011, -9.037, -12.044]], "atoms, Å": [["Al", -16.01, -6.96, -7.26], ["Al", -16.07, -5.02, -9.64], ["Al", -17.12, -3.9, -7.28], ["Al", -14.13, 0.9, -12.04], ["Al", -12.98, -3.97, -9.68], ["Al", -12.89, -2.13, -12.07], ["Al", -14.18, -1.0, -9.66], ["Al", -5.1, -8.09, -9.64], ["Al", -10.05, -1.05, -12.06], ["Al", -10.08, 0.88, -14.41], ["Al", -11.19, 2.06, -12.01], ["Al", -14.11, -5.03, -7.24], ["Al", -12.94, -9.87, -4.89], ["Al", -12.91, -7.98, -7.26], ["Al", -14.04, -6.91, -4.86], ["Al", -11.08, -2.04, -9.62], ["Al", -10.0, -5.07, -9.63], ["Al", -11.06, -3.95, -7.26], ["Al", -8.2, 0.9, -11.98], ["Al", -6.88, -3.94, -9.63], ["Al", -6.96, -2.11, -11.97], ["Al", -8.13, -0.9, -9.63], ["Al", -7.86, -4.87, -7.25], ["Al", -13.03, 2.02, -9.62], ["Al", -7.03, -8.06, -7.26], ["Al", -8.09, -7.01, -4.87], ["Al", -5.04, -2.04, -9.59], ["Al", -3.95, -6.86, -7.24], ["Al", -3.95, -5.01, -9.6], ["Al", -11.0, -7.98, -4.93], ["Al", -16.1, -1.0, -7.33], ["Al", -16.07, 0.9, -9.65], ["Al", -17.1, 2.08, -7.26], ["Al", -14.16, 0.92, -7.21], ["Al", -13.0, -3.94, -4.82], ["Al", -13.02, -2.06, -7.24], ["Al", -14.12, -0.95, -4.83], ["Al", -11.12, 3.95, -9.63], ["Al", -10.01, -0.9, -7.23], ["Al", -10.05, 0.99, -9.64], ["Al", -11.11, 2.07, -7.25], ["Al", -2.04, -4.89, -7.12], ["Al", -7.03, 2.09, -9.66], ["Al", -19.0, -1.99, -7.3], ["Al", -8.1, 5.15, -9.62], ["Al", -11.09, -2.03, -4.83], ["Al", -9.9, -6.92, -2.53], ["Al", -9.95, -5.06, -4.89], ["Al", -11.02, -3.92, -2.48], ["Al", -8.11, 1.02, -7.23], ["Al", -6.88, -3.94, -4.86], ["Al", -7.01, -1.96, -7.22], ["Al", -8.08, -0.9, -4.82], ["Al", -17.07, -2.0, -4.86], ["Al", -4.04, -0.97, -7.24], ["Al", -15.99, -5.03, -4.87], ["Al", -5.11, 2.1, -7.23], ["Al", -5.02, -2.07, -4.88], ["Al", -9.93, 5.14, -7.25], ["Al", -3.93, -4.96, -4.86], ["Al", -4.98, -3.98, -2.4], ["Al", -14.06, -5.06, -2.41], ["Al", -12.88, -8.0, -2.46], ["Al", -13.94, -6.91, -0.01], ["Al", -10.71, -7.7, -0.02], ["Al", -15.99, -0.96, -2.45], ["Al", -15.99, 0.99, -4.86], ["Al", -17.07, 2.07, -2.42], ["Al", -8.0, -5.05, -2.45], ["Al", -13.01, 2.03, -4.82], ["Al", -12.99, 3.97, -7.27], ["Al", -14.03, 5.07, -4.84], ["Al", -14.1, 0.96, -2.4], ["Al", -12.92, -3.93, -0.04], ["Al", -12.99, -2.05, -2.43], ["Al", -14.07, -0.94, -0.01], ["Al", -11.1, 3.94, -4.84], ["Al", -9.97, -0.94, -2.45], ["Al", -10.03, 0.95, -4.87], ["Al", -11.13, 2.03, -2.42], ["Al", -7.97, 7.08, -7.33], ["Al", -7.01, 2.09, -4.8], ["Al", -7.03, 4.04, -7.24], ["Al", -8.0, 5.02, -4.67], ["Al", -11.01, -2.01, -0.04], ["Al", -15.89, 5.16, -2.31], ["Al", -9.89, -4.99, -0.04], ["Al", -10.97, -3.91, 2.41], ["Al", -8.03, 0.93, -2.45], ["Al", -6.92, -3.98, -0.04], ["Al", -6.93, -2.07, -2.47], ["Al", -8.04, -0.94, -0.07], ["Al", -5.07, 3.94, -4.76], ["Al", -3.94, -0.98, -2.44], ["Al", -3.92, 0.89, -4.87], ["Al", -4.89, 1.88, -2.42], ["Al", -2.0, 0.92, -2.39], ["Al", -7.04, 7.98, -4.77], ["Al", -6.95, 9.97, -7.18], ["Al", -2.06, -0.98, -0.01], ["Al", -13.99, 7.05, -2.41], ["Al", -13.02, 2.04, -0.01], ["Al", -12.97, 3.98, -2.37], ["Al", -17.09, -3.94, -12.0], ["Al", -5.02, -2.06, -0.02], ["Al", -9.96, 4.93, -2.44], ["Al", -9.89, 6.94, -4.78], ["Al", -11.03, 8.02, -2.39], ["Al", -14.1, -5.11, -12.08], ["Al", -12.91, -9.9, -9.7], ["Al", -9.99, 0.93, -0.01], ["Al", -14.1, -6.91, -9.66], ["Al", -6.99, 2.05, -0.06], ["Al", -10.99, -4.05, -12.19], ["Al", -17.15, 3.92, -0.03], ["Al", -3.98, 4.95, -2.39], ["Al", -15.97, 0.96, -0.06], ["Al", -8.17, -1.03, -14.43], ["Al", -11.0, -7.96, -9.6], ["Al", -16.04, -1.02, -12.0], ["Al", -9.89, -11.1, -9.69], ["Al", -11.04, -9.9, -7.27], ["Al", -8.1, -5.13, -12.06], ["Al", -7.02, -10.02, -9.64], ["Al", -3.93, 0.9, 0.0], ["Al", -8.12, -6.97, -9.64], ["Al", -17.1, -8.1, -9.64], ["Al", -3.94, -7.01, -11.99], ["Al", -12.9, -2.04, 2.38], ["Al", -5.01, -4.02, -12.04], ["Al", -14.05, -11.02, -7.28], ["Al", -19.15, -4.08, -9.63], ["Al", -18.96, -2.01, -12.04], ["Al", -14.08, -12.98, -4.89], ["Cu", -18.11, -6.06, -8.43], ["Cu", -6.06, 0.01, -10.82], ["Cu", -14.98, -3.05, -10.88], ["Cu", -15.04, -3.03, -8.44], ["Cu", -12.09, 0.01, -13.2], ["Cu", -12.09, -0.04, -10.8], ["Cu", -14.98, -8.96, -6.09], ["Cu", -14.94, -8.91, -3.69], ["Cu", -12.06, -5.96, -8.46], ["Cu", -12.05, -5.94, -6.04], ["Cu", -8.98, -3.05, -10.77], ["Cu", -9.04, -2.93, -8.42], ["Cu", -9.01, -9.11, -6.05], ["Cu", -15.07, 2.97, -8.43], ["Cu", -6.0, -6.05, -8.48], ["Cu", -6.0, -6.07, -6.01], ["Cu", -18.17, 0.09, -8.47], ["Cu", -18.06, 0.06, -6.06], ["Cu", -15.05, -2.98, -6.03], ["Cu", -15.03, -3.02, -3.63], ["Cu", -12.11, -0.01, -8.42], ["Cu", -12.08, 0.0, -6.02], ["Cu", -9.07, 3.08, -10.85], ["Cu", -9.05, 3.06, -8.45], ["Cu", -12.0, -5.96, -3.63], ["Cu", -11.94, -5.91, -1.24], ["Cu", -9.05, -2.93, -6.03], ["Cu", -8.97, -3.02, -3.68], ["Cu", -6.06, 0.07, -8.43], ["Cu", -6.05, 0.09, -6.03], ["Cu", -5.99, -6.01, -3.63], ["Cu", -11.99, 6.01, -6.02], ["Cu", -2.92, -2.89, -6.01], ["Cu", -2.97, -2.96, -3.61], ["Cu", -6.0, 6.02, -8.44], ["Cu", -6.02, 5.99, -6.03], ["Cu", -14.99, 3.04, -6.04], ["Cu", -14.99, 3.04, -3.59], ["Cu", -15.04, -2.99, -1.22], ["Cu", -2.93, 2.95, -3.61], ["Cu", -12.06, -0.01, -3.62], ["Cu", -12.04, -0.01, -1.23], ["Cu", -9.06, 3.07, -6.05], ["Cu", -9.09, 2.92, -3.65], ["Cu", -11.92, -5.91, 1.2], ["Cu", -11.94, -5.99, 3.6], ["Cu", -8.97, -2.99, -1.28], ["Cu", -8.95, -2.98, 1.14], ["Cu", -5.98, -0.05, -3.67], ["Cu", -5.98, -0.07, -1.24], ["Cu", -9.03, 9.02, -6.01], ["Cu", -9.08, 9.05, -3.6], ["Cu", -15.05, 3.05, -1.2], ["Cu", -18.08, -6.06, -10.84], ["Cu", -12.02, 5.99, -3.63], ["Cu", -11.99, 5.99, -1.22], ["Cu", -12.02, 0.03, 1.18], ["Cu", -14.98, -8.98, -8.48], ["Cu", -9.08, 2.91, -1.22], ["Cu", -12.05, -6.01, -10.88], ["Cu", -5.93, 5.98, -3.61], ["Cu", -8.94, -3.06, -13.19], ["Cu", -11.95, -11.94, -8.5], ["Cu", -12.05, -11.94, -6.1], ["Cu", -9.03, -9.02, -10.9], ["Cu", -9.01, -9.05, -8.48], ["Cu", -2.93, 2.95, -1.19], ["Cu", -6.06, -6.05, -10.87], ["Cu", -9.11, 2.93, -15.62], ["Cu", -9.16, 2.99, -13.21], ["Ta", -17.28, -2.17, -9.68], ["Ta", -9.76, -6.76, -7.25], ["Ta", -5.1, -3.86, -7.21], ["Ta", -18.6, 2.45, -4.82], ["Ta", -8.13, 6.87, -2.39], ["Ta", -6.82, 3.74, -2.44]]}, "run_times": ["relaxations with the learned potential PET-MAD, and not DFT, 4 runs (210 atoms): 43 to 60 s each on 4 vCPUs (AMD EPYC).", "PBEsol relaxation, in VASP, 5 runs (210 atoms): 405 to 5,827 s each on 32 vCPUs (AMD EPYC, Intel Xeon).", "r²SCAN single point with optical matrix elements, in VASP, 6 runs (210 atoms): 1,344 to 3,462 s each on 32 vCPUs (AMD EPYC, Intel Xeon).", "PBEsol single point with optical matrix elements, in VASP, 6 runs (210 atoms): 1,286 to 1,662 s each on 32 vCPUs (AMD EPYC, Intel Xeon).", "LDA single point with optical matrix elements, in VASP, 6 runs (210 atoms): 1,351 to 2,056 s each on 32 vCPUs (AMD EPYC, Intel Xeon)."]}